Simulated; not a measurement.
{"formula": "Ag6In2Sn", "space_group": "P-1", "property": "plasma frequency and Fermi velocity", "method": {"name": "r²SCAN", "program": "The DFT code and BoltzTraP2 26.3.1", "known_error": "In our tests on 28 metals, its plasma frequencies missed the measured ones by 13% in the median and were mostly too high, most of all in the magnets Fe and FeSn, at 1.7 and 2.6 times the measured."}, "notes": ["BoltzTraP2 interpolated the bands from 16228 irreducible k-points. The sums over the Fermi surface are at 300 K, without spin–orbit coupling. The plasma frequency is Drude's, unscreened. All electrons are taken to have one mean free path λ, which isn't calculated. Correlations that make electrons heavier are left out.", "The remaining notes are on the crystal's structure and ground state.", "r²SCAN puts grey tin, the reference for Sn, about 0.1 eV per atom too far below white tin, the metal (against the real difference in Mehl et al., arXiv:2010.07168). So a metal's formation energy can be about 0.1 eV too high for each Sn atom, as our fit to measured intermetallics also finds, with a wide scatter. That changes its energy above the hull only where elemental Sn is a competing phase."], "structure": {"cell": {"a": 5.208, "b": 7.822, "c": 9.235, "alpha": 72.54, "beta": 74.52, "gamma": 89.08}, "sites": [["Ag", "2i", 0.0053, 0.0848, 0.332], ["Ag", "2i", 0.1063, 0.8578, 0.1132], ["Ag", "2i", 0.2224, 0.4778, 0.2243], ["Ag", "2i", 0.3271, 0.2433, 0.0029], ["Ag", "2i", 0.3391, 0.419, 0.6631], ["Ag", "2i", 0.4379, 0.1883, 0.4475], ["In", "2i", 0.1019, 0.6983, 0.4495], ["In", "2i", 0.4387, 0.0358, 0.7804], ["Sn", "2i", 0.2348, 0.6375, 0.883]], "relaxed_in": "r²SCAN", "starting_structure": "a calculated one from the Alexandria database"}, "values": {"plasma_frequency_eV": 5.88, "rms_fermi_velocity_1e5_m_per_s": 10.0, "resistivity_times_mean_free_path_1e-16_ohm_m2": 15.1, "lowest_plasma_frequency_eV": 5.44, "highest_plasma_frequency_eV": 6.49, "resistivity_times_mean_free_path_along_best_axis_1e-16_ohm_m2": 12.9, "resistivity_times_mean_free_path_along_worst_axis_1e-16_ohm_m2": 16.9}, "ground_state": {"method": "r²SCAN", "program": "dft", "energy_above_hull_meV_per_atom": 42, "magnetic_order": "none"}, "notes_on_the_results": {"notes": ["The plasma frequency is 6.49 eV at 21° from [11−1], 5.66 at 15° from [011] and 5.44 at 8° from a, with a root mean square of 5.88. On their own k-mesh, these sums have 0.25 states per eV and atom at the Fermi level.", "The resistivity times λ is 12.9 × 10⁻¹⁶ Ω m² at 19° from [11−1], 16.2 at 11° from [1−1−1] and 16.9 at 8° from a, with a harmonic mean of 15.1."]}, "run_times": {"this_property": ["r²SCAN single point with band energies, 55 runs (18 atoms, 144 k-points): from 46 s to 2.6 min (both of those: bands at 562 k-points) on 16 vCPUs, summing to 85 min.", "BoltzTraP2, band interpolation and Boltzmann transport, 4 runs (18 atoms, 7 bands): from 8 s (121 irreducible k-points) to 36 s (2,458 irreducible k-points) on 4 vCPUs (AMD EPYC), summing to 67 s.", "BoltzTraP2, band interpolation and Boltzmann transport, 2 runs (18 atoms, 7 bands): 1.9 min (7,310 irreducible k-points) and 15 min (16,228 irreducible k-points) on 32 vCPUs.", "Together these used 32 vCPU-hours."]}}